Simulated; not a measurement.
{"formula": "FeAm4OS6", "space_group": "P6_3mc", "property": "relaxed structure and formation energy", "method": {"name": "r²SCAN", "program": "dft", "known_error": "On compounds of Pa to Cm in our tests, with or without rVV10, it missed over 50 measured formation enthalpies by 0.07 to 0.08 eV per atom and 147 volumes by 2.2% on average."}, "notes": ["DFT took every step of the relaxation. No distortion of lower symmetry was looked for, except any that an order of spins or orbitals brings, so the crystal may be unstable against one.", "The values with spin–orbit coupling rest on a further run, with no atom moved and the spins started along c. All the others leave it out. With Pa to Cm we haven't tested the coupling's effect on the formation energy against measurement, and it can differ much between functionals and between programs.", "The hull is built from a list of measured and predicted phases of these elements, in the same method. Most of those were relaxed by a learned potential and then loosely by DFT, which in a few left the potential's cell as it was.", "In our tests the cohesive energies of 22 transition metals missed by 0.4 eV per atom on average, and a compound carries its elements' errors in proportion.", "In our tests the cohesive energies of Th to Cm missed by up to 1 eV per atom.", "The density takes Am's mass number as 243.", "The states at the Fermi level are averaged over about 0.1 eV.", "A label such as Am1 counts that element's sites, in the structure's order.", "Our list of phases has no other structure of this formula, so none was compared.", "Nearly all the compounds of Am from which the hull is built are copies of like elements' compounds, so a missing competing phase is likelier than usual.", "A partly filled 5f shell has several states in r²SCAN, and a calculation can end in one that is up to 0.1 eV per atom above the lowest, with another gap and another ranking of the magnetic orders. In our tests against measurement, r²SCAN bound trivalent americium too weakly, by about 0.8 eV for each Am atom, and tetravalent by 0.4. So it can make americium divalent where it really isn't.", "The moments on americium are the spins alone, without the orbital moment. In trivalent americium, the usual kind, the orbital moment cancels the spin, so americium may really have no moment.", "Americium has no stable isotope, so this crystal is radioactive.", "r²SCAN puts the filled 5f levels of americium too high and the empty ones too low, which can close a gap, and then makes its magnetic order unreliable.", "Without a U, r²SCAN can turn an insulating sulfide or selenide with moments into a metal, as r²SCAN did GaV₄S₈ in our tests, though most such metals had no gap in HSE06 either.", "r²SCAN can give a metal moments that are too large, or that the real one lacks, and can choose the wrong order."], "caution": "Some of these results are doubtful; see the notes after them.", "structure": {"cell": {"a": 9.241, "c": 6.609}, "sites": [["Fe", "2a", 0, 0, 0], ["Am", "2b", "1/3", "2/3", 0.2159], ["Am", "6c", 0.1984, 0.8016, 0.6852], ["O", "2b", "1/3", "2/3", 0.5659], ["S", "6c", 0.1207, 0.8793, 0.2887], ["S", "6c", 0.4706, 0.5294, 0.9646]], "relaxed_in": "r²SCAN", "before_relaxation": {"source": "a guess, made by putting other elements into another crystal's structure, with its cell estimated from like compounds, by learned potentials and a fit to DFT's volumes", "space_group": "P6_3mc", "cell": {"a": 9.25, "c": 6.667}, "sites": [["Fe", "2a", 0, 0, 0], ["Am", "2b", "1/3", "2/3", 0.194], ["Am", "6c", 0.1972, 0.8028, 0.6696], ["O", "2b", "1/3", "2/3", 0.5429], ["S", "6c", 0.1229, 0.8771, 0.2668], ["S", "6c", 0.4686, 0.5314, 0.9449]]}}, "values": {"formation_energy_eV_per_atom": -1.902, "energy_above_hull_meV_per_atom": 77, "cohesive_energy_eV_per_atom": 4.77, "band_gap_eV": 0.0, "states_at_fermi_level_per_eV_per_atom": 0.9, "unenhanced_sommerfeld_coefficient_mJ_per_K2_per_mol_of_atoms": 2.12, "density_g_per_cm3": 8.4, "volume_Å3_per_atom": 20.36, "magnetic_order": "ferrimagnetic", "kind_of_order_is_decided_in_this_method": true, "net_moment_μB_per_formula_unit": 20.0, "formation_energy_with_spin_orbit_eV_per_atom": -1.951, "band_gap_with_spin_orbit_eV": 0.0, "states_at_fermi_level_with_spin_orbit_per_eV_per_atom": 1.1, "dimensions_of_bonding": 3, "is_polar": true, "nearest_neighbours_Å": {"Am–O": 2.3, "Fe–S": 2.38, "Am–S": 2.75}, "neighbours": {"Fe": "6 S (3 at 2.38 and 3 at 2.72 Å) [FeS₆ octahedron, uneven bonds, angles 76 to 97°]", "Am1": "1 O at 2.31 Å and 6 S (3 at 2.75 and 3 at 3.44 Å) [3 more S at 3.54 Å]", "Am2": "1 O at 2.30 Å and 7 S at 2.85 to 3.14 Å", "O": "4 Am (3 at 2.30 and 1 at 2.31 Å)", "S1": "2 Fe at 2.38 and 2.72 Å and 4 Am (2 at 2.85, 1 at 2.90 and 1 at 3.44 Å)", "S2": "5 Am (1 at 2.75, 2 at 2.86 and 2 at 3.14 Å)"}, "shortest_distances_of_other_pairs_Å": {"Fe–Fe": 3.3, "Fe–Am": 3.4, "Am–Am": 3.74}, "lowest_mixture_of_other_formulas": [{"formula": "Am3S4", "space_group": "I-43d", "share_of_atoms": 0.583, "formation_energy_eV_per_atom": -2.149, "structure_is_by_analogy": true}, {"formula": "Am2O2S", "space_group": "P-3m1", "share_of_atoms": 0.208, "formation_energy_eV_per_atom": -2.934, "structure_is_by_analogy": true}, {"formula": "Fe4S5", "space_group": "P4/n", "share_of_atoms": 0.125, "formation_energy_eV_per_atom": -0.563, "structure_is_from": "Alexandria"}, {"formula": "FeS2", "space_group": "Pnnm", "share_of_atoms": 0.083, "formation_energy_eV_per_atom": -0.518, "structure_is_from": "the Materials Project"}], "energy_above_that_mixture_meV_per_atom": 77}, "notes_on_the_results": {"notes": ["Through its 6 S, Fe shares faces with 2 Fe and 3 Am, edges with 3 Am, and corners with 9 Am. Through its 1 O and 6 S, Am1 shares edges with 12 Am, and corners with 6 Fe. Through its 1 O and 7 S, Am2 shares faces with 1 Fe and 2 Am, edges with 1 Fe and 8 Am, and corners with 1 Fe and 6 Am.", "The formation energy is relative to ferromagnetic bcc Fe, distorted double hcp Am (antiferromagnetic in r²SCAN, unlike the real metal), O₂ molecules and orthorhombic S₈.", "The FeS₂ in the mixture lies 11 meV per atom below its usual form, which is in space group Pa-3 (COD 7700358).", "The relaxed crystal is itself among the listed phases, one built by analogy with a form of Nd₄FeOS₆.", "Spin–orbit coupling's change in the states at the Fermi level is so large that it may come from a sharp peak in the density of states, and is then unreliable."]}, "run_times": {"relaxation_and_ground_state": ["r²SCAN single point, 3 runs (24 atoms, 36 k-points, spin-polarised): from 60 s (light settings) to 5.6 min on 4 vCPUs, summing to 9.4 min.", "r²SCAN single point, 85 runs (spin-polarised): from 30 s (24 atoms, 36 k-points, light settings) to 21 min (24 atoms, 96 k-points, light settings) on 16 vCPUs, summing to 6.5 h.", "r²SCAN relaxation, 2 runs (24 atoms, 96 k-points, spin-polarised): 8.0 min (7 steps) and 14 min (9 steps) on 16 vCPUs (Intel Xeon).", "r²SCAN single point with band energies, 3 runs (24 atoms, 216 k-points, spin-polarised): from 4.5 min (bands at 43 k-points) to 6.0 min (bands at 68 k-points) on 16 vCPUs (Intel Xeon), summing to 16 min.", "r²SCAN single point with density of states (24 atoms, 80 k-points, 640-point k-mesh for the density of states, spin-polarised): 2.4 min on 16 vCPUs (Intel Xeon).", "r²SCAN+SOC single point with density of states (24 atoms, 80 k-points, 640-point k-mesh for the density of states): 14 min on 16 vCPUs (Intel Xeon).", "Together these used 119 vCPU-hours."]}}